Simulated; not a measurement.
{"formula": "C10H14MnN4O8", "space_group": "P-1", "property": "orbital make-up of the electronic states", "method": {"name": "r²SCAN+rVV10, with Löwdin's projections of the states", "program": "our DFT code", "known_error": "In our tests on 61 crystals, our DFT code and VASP agreed within 0.05 eV on a centre and 1 point on a share nine times in ten, but another choice of orbitals often changes a share by 10 to 60% of itself, and typically moves a centre by 0.1 eV, or by 0.3 for an early metal's d and 0.7 for a metal's p."}, "notes": ["Our DFT code projects the states on free atoms' orbitals, made orthogonal by Löwdin's method, and our own script averages over energy, so counts and shares are approximate.", "A shell's centre is the mean energy of the middle 80% of its filled states, over all its element's atoms, and its marks are the means around their 10% and 90% points. Its count includes its share of the bonds, so a formally empty shell has one too.", "Energies are from the valence-band top, and states are counted down to −12 eV. A shell may have gaps between its marks, so its centre is a mean and needn't be a level. Weight in a distant band can pull a mark far out, and the centre too.", "The shares of the highest filled and the lowest empty state are means over any states that are degenerate with them. Those within 0.3 eV can differ, since a flatter band nearby can outweigh that state.", "The rest of the states lies in shells that aren't named, such as most elements' outer s, or in no orbital, as between the atoms. Most metals' empty p shells aren't projected on, so their neighbours' counts and shares take in part of that weight.", "The remaining notes are on the crystal's structure and ground state.", "Without a U, the gap in r²SCAN+rVV10 of a compound with moments on an open d shell can be several times too narrow.", "r²SCAN+rVV10 can choose the wrong magnetic order, or give one to a crystal that really has none."], "caution": "Some of these results are doubtful; see the notes after them.", "values": {"filled_shells": {"Mn 3d": {"electrons_per_atom": 5.2, "centre_eV": -1.94, "lower_mark_eV": -5.0, "upper_mark_eV": -0.1}, "C 2p": {"electrons_per_atom": 2.3, "centre_eV": -6.78, "lower_mark_eV": -10.1, "upper_mark_eV": -3.6}, "O 2p": {"electrons_per_atom": 4.9, "centre_eV": -5.29, "lower_mark_eV": -9.3, "upper_mark_eV": -2.9}, "N 2p": {"electrons_per_atom": 3.0, "centre_eV": -5.81, "lower_mark_eV": -9.8, "upper_mark_eV": -2.8}, "H 1s": {"electrons_per_atom": 0.5, "centre_eV": -8.17, "lower_mark_eV": -10.0, "upper_mark_eV": -5.3}}, "shares_within_0.3_eV_of_the_valence_band_top_percent": {"Mn 3d": 63, "O 2p": 19, "N 2p": 8, "C 2p": 2, "the rest": 7}, "shares_within_0.3_eV_of_the_conduction_band_bottom_percent": {"C 2p": 50, "N 2p": 39, "O 2p": 6, "Mn 3d": 2, "the rest": 4}, "shares_of_the_highest_filled_state_percent": {"Mn 3d": 61, "O 2p": 20, "N 2p": 10, "C 2p": 3, "the rest": 7}, "shares_of_the_lowest_empty_state_percent": {"C 2p": 45, "N 2p": 45, "Mn 3d": 4, "O 2p": 1, "the rest": 4}, "other_spins_edge_below_the_valence_band_top_eV": 2.55, "other_spins_edge_above_the_conduction_band_bottom_eV": 0.06, "top_and_bottom_have_opposite_spins": true}, "structure": {"cell": {"a": 5.195, "b": 7.111, "c": 9.653, "alpha": 81.31, "beta": 91.03, "gamma": 73.63}, "sites": [["Mn", "1a", 0, 0, 0], ["C", "2i", 0.1079, 0.1717, 0.7178], ["C", "2i", 0.1625, 0.6894, 0.2584], ["C", "2i", 0.2906, 0.5173, 0.3516], ["C", "2i", 0.3604, 0.5271, 0.8061], ["C", "2i", 0.4634, 0.5953, 0.6825], ["O", "2i", 0.1812, 0.205, 0.0877], ["O", "2i", 0.2108, 0.2119, 0.6047], ["O", "2i", 0.2123, 0.0287, 0.8145], ["O", "2i", 0.2663, 0.0343, 0.3627], ["N", "2i", 0.2714, 0.7445, 0.1408], ["N", "2i", 0.4909, 0.3608, 0.8915], ["H", "2i", 0.1683, 0.6071, 0.8405], ["H", "2i", 0.1982, 0.4738, 0.446], ["H", "2i", 0.2312, 0.1, 0.4446], ["H", "2i", 0.2505, 0.1517, 0.1856], ["H", "2i", 0.319, 0.249, 0.034], ["H", "2i", 0.3513, 0.7327, 0.6167], ["H", "2i", 0.4534, 0.9499, 0.3769]], "relaxed_in": "r²SCAN+rVV10", "starting_structure": "a measured one from the Crystallography Open Database"}, "ground_state": {"method": "r²SCAN+rVV10", "program": "our DFT code", "energy_above_hull_meV_per_atom": 215, "magnetic_order": "ferromagnetic", "kind_of_order_is_decided_in_this_method": false}, "notes_on_the_results": {"notes": ["What a shell has below the lowest energy that is counted, as in the 2s bands of N, O and F, is left out, so its count can be short. That limit may run through a band here, so the marks and centres of C 2p may depend on it.", "The remaining notes are on the crystal's structure and ground state.", "Its volume ends 5% smaller than in the measured structure from which it began. The calculation leaves out thermal and zero-point expansion.", "The magnetic order is undecided, since the lowest states are too close to rank with confidence.", "The gap depends on the order: in r²SCAN+rVV10 and on the same k-points, another state, with opposed spins and no net moment, has a gap that is 0.07 eV wider."]}, "run_times": {"this_property": ["Our DFT code, r²SCAN+rVV10 single point with density of states (37 atoms, 90 k-points, 594-point k-mesh for the density of states, spin-polarised): 2.9 min on 16 vCPUs (Intel Xeon)."]}}